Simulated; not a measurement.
{"formula": "Y2FeRh2Ir2B4", "space_group": "Fmmm", "property": "Bader charges", "method": {"name": "r²SCAN, with Bader's analysis of the density", "program": "our DFT code", "known_error": "In our tests on over 100 crystals, our DFT code's and VASP's mean charges of an element differed by 0.01 e in the median, and by about 0.3 e at most, in perchlorates, where our DFT code's match a calculation with all the electrons."}, "notes": ["A Bader charge is not an oxidation state: in a salt it's usually smaller, and in an alloy it also counts how the atoms share the space.", "Our own script averages the atoms' charges, and gives any maximum of the density on a bond between two like atoms of a non-metal or metalloid to those atoms.", "Electrons between the atoms, as in an electride, count as an atom's unless the density has a maximum there.", "The values leave out spin–orbit coupling.", "The remaining notes are on the crystal's structure and ground state.", "r²SCAN puts the magnetic metals Cr, Fe and Co too low in energy beside many of their compounds, so one that has been made can seem unstable, most of all where that element is among its competing phases."], "values": {"mean_charges_e": {"Y": 1.78, "Fe": -0.13, "Rh": -0.46, "Ir": -0.94, "B": -0.16}, "mean_basin_volumes_Å3": {"Y": 13.9, "Fe": 12.4, "Rh": 16.1, "Ir": 18.4, "B": 8.6}}, "structure": {"cell": {"a": 5.402, "b": 9.416, "c": 11.299}, "sites": [["Y", "8i", 0, 0, 0.362], ["Fe", "4a", 0, 0, 0], ["Rh", "8e", 0.25, 0.25, 0], ["Ir", "8f", 0.25, 0.25, 0.25], ["B", "16m", 0, 0.1467, 0.1305]], "relaxed_in": "r²SCAN", "starting_structure": "a calculated one from the Open Quantum Materials Database"}, "ground_state": {"method": "r²SCAN", "program": "our DFT code", "energy_above_hull_meV_per_atom": 46, "magnetic_order": "none"}, "run_times": {"this_property": ["Our DFT code, r²SCAN single point with Bader charges (11 atoms, 9×9×9 k-mesh): 17 s on 16 vCPUs (AMD EPYC)."]}}